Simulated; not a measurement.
{"formula": "CsMn4As3", "space_group": "P4/mmm", "property": "relaxed structure and formation energy", "method": {"name": "r²SCAN", "program": "dft", "known_error": "On compounds other than oxides and halides in our tests, it missed measured formation enthalpies by 0.06 eV per atom and volumes by 1.6% on average. Its competing phases and elements may have used any of our builds. Put on one zero, their energies agreed within 0.13 meV per atom in nine of ten, but about one magnetic run in fifty ended in another state."}, "notes": ["A learned potential took the relaxation's first steps, and DFT finished it. No distortion of lower symmetry was looked for, except any that an order of spins or orbitals brings, so the crystal may be unstable against one.", "The hull is built from a list of measured and predicted phases of these elements, in the same method. Most of those were relaxed by a learned potential and then loosely by DFT, which in a few left the potential's cell as it was.", "In our tests the cohesive energies of 22 transition metals missed by 0.4 eV per atom on average, and a compound carries its elements' errors in proportion.", "A label such as As1 counts that element's sites, in the structure's order.", "The formation energy is relative to bcc Cs, antiferromagnetic δ-Mn (lower in r²SCAN than its usual form) and black As (not its usual form).", "Our list of phases has no other structure of this formula, so none was compared.", "r²SCAN can choose the wrong magnetic order, or give one to a crystal that really has none."], "caution": "Some of these results are doubtful; see the notes after them.", "values": {"formation_energy_eV_per_atom": -0.586, "energy_above_hull_meV_per_atom": 0, "cohesive_energy_eV_per_atom": 3.36, "band_gap_eV": 0.67, "gap_is_direct": true, "least_direct_gap_eV": 0.67, "density_g_per_cm3": 5.04, "volume_Å3_per_atom": 23.78, "magnetic_order": "antiferromagnetic", "kind_of_order_is_decided_in_this_method": true, "net_moment_μB_per_formula_unit": 0.0, "dimensions_of_bonding": 3, "is_polar": false, "nearest_neighbours_Å": {"Mn–As": 2.52, "Cs–As": 3.83}, "neighbours": {"Cs": "8 As at 3.83 Å [CsAs₈ cube]", "Mn": "4 As (2 at 2.52 and 2 at 2.63 Å) and 5 Mn (4 at 2.99 and 1 at 3.11 Å) [MnAs₄ tetrahedron, angles 107 to 114°]", "As1": "8 Mn at 2.63 Å", "As2": "4 Mn at 2.52 Å and 4 Cs at 3.83 Å"}, "lowest_mixture_of_other_formulas": [{"formula": "CsMn2As2", "space_group": "I4/mmm", "share_of_atoms": 0.625, "formation_energy_eV_per_atom": -0.621, "structure_is_by_analogy": true}, {"formula": "Mn2As", "space_group": "P4/nmm", "share_of_atoms": 0.375, "formation_energy_eV_per_atom": -0.364, "structure_is_from": "the Materials Project"}], "energy_above_that_mixture_meV_per_atom": -62}, "structure": {"cell": {"a": 4.233, "c": 10.618}, "sites": [["Cs", "1a", 0, 0, 0], ["Mn", "4i", 0, 0.5, 0.3534], ["As", "1b", 0, 0, 0.5], ["As", "2h", 0.5, 0.5, 0.2247]], "relaxed_in": "r²SCAN", "before_relaxation": {"source": "a calculated one from the Open Quantum Materials Database", "space_group": "P4/mmm", "cell": {"a": 3.919, "c": 10.548}, "sites": [["Cs", "1a", 0, 0, 0], ["Mn", "4i", 0, 0.5, 0.3658], ["As", "1b", 0, 0, 0.5], ["As", "2h", 0.5, 0.5, 0.2298]]}}, "notes_on_the_results": {"notes": ["Through its 4 As, Mn shares edges with 5 Mn, and corners with 10 Mn (Mn–As–Mn 107 to 180°). That count leaves out Cs.", "The relaxed crystal is itself among the listed phases, one from our own calculations.", "The band gap is direct, at Γ.", "Without a U, the gap in r²SCAN of a compound with moments on an open d shell can be several times too narrow."]}, "run_times": {"relaxation_and_ground_state": ["The learned potential PET-OMat, first guess at the structure, which DFT may not use (8 atoms): 9 s on 4 vCPUs (AMD EPYC).", "r²SCAN single point, 21 runs (spin-polarised): from 8 s (8 atoms, 192 k-points, light settings) to 65 s (16 atoms, 98 k-points, light settings) on 4 vCPUs, summing to 9.4 min.", "r²SCAN single point, 4 runs (16 atoms, spin-polarised, light settings): from 6 s to 18 s (both of those: 96 k-points) on 16 vCPUs (Intel Xeon), summing to 41 s.", "r²SCAN relaxation, 4 runs (spin-polarised): from 8 s (8 atoms, 196 k-points, 4 steps) to 29 s (8 atoms, 256 k-points, 9 steps) on 16 vCPUs (Intel Xeon), summing to 63 s.", "r²SCAN relaxation (8 atoms, 100 k-points, spin-polarised, 5 steps): 34 s on 4 vCPUs (Intel Xeon).", "r²SCAN single point with band energies (8 atoms, 196 k-points, bands at 85 k-points, spin-polarised): 11 s on 16 vCPUs (Intel Xeon).", "r²SCAN single point with band energies (8 atoms, 196 k-points, bands at 3 k-points, spin-polarised): 30 s on 4 vCPUs (Intel Xeon).", "Together these used 73 vCPU-minutes."]}}